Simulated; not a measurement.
{"step": "SiH3I* → SiH2I* + H*", "face": "IrSi(011)", "about": "Part of a network of reactions for the thermal atomic layer deposition of IrSi on itself. The slab was cut from the crystal at rev-vdW-DF2's lattice (a = 5.556, b = 3.295, c = 6.265 Å), and is 7.4 Å thick, with its lowest 50% of atoms held and Si outermost. In rev-vdW-DF2 it had the lowest surface energy, by only 1 to 3%, of 38 endings of 9 low-index faces that aren't polar, each in its smallest cell, at chemical potentials midway between those of the film's equilibria with its two neighbouring solids. In rev-vdW-DF2's tests of this slab with Cl, CO and an adatom, a finer k-mesh than the energies' moved an energy of adsorption by up to 0.03 eV (1.6%), and more held layers by 0.07 eV (4.1%), where the percentages are of those energies' mean size.", "method": "Plane-wave PAW DFT in our DFT code. rev-vdW-DF2 made the structures and vibrations, from starts that learned potentials proposed, and r²SCAN+rVV10, optB88-vdW and RPBE are single points on those structures. optB88-vdW is close kin to rev-vdW-DF2, so their agreement shows little, and RPBE has no dispersion, so it binds large fragments too weakly. A star marks what is adsorbed. Each fragment is alone in its cell on a clean face, where a film that grows is crowded and rough. Energies are electronic, with no zero-point energy unless they say so. The slab is Ir48Si48, with its lowest 48 atoms held, in a cell of 1.57 nm² by 25 Å, with a dipole correction. Its k-mesh is 2×2 shifted for structures and 2×2 shifted for energies, which are extrapolated from a Gaussian smearing of 0.2 eV. Each energy had a search for lower electronic states. rev-vdW-DF2's also tested for a magnet, and the other methods have spin only where it found one. Wavenumbers are with the slab held still, so by the reduced mass the stretch of a bond to one of its atoms is too low, by up to about half where that atom is much the lighter. Reactants and products are each at their lowest found, and apart, from runs that aren't among those timed here. For a metal complex that any cycle doses, a whole silane, H2, O2, O3 and N2O, that is only among the forms in which it lands from the gas. Free molecules and solids were relaxed in rev-vdW-DF2 too, in cells and meshes of their own, and each method has one cutoff for them and the slab. Atoms count as bonded within 1.22 times the sum of their covalent radii plus 0.1 Å, and hollows of different stacking aren't told apart.", "search": "The learned potential PET-MAD began 18 scans and 40 guesses with the bonds half made, and refined the lowest, which it also tried at 24 other places. Another learned potential climbed from 32 copies of the lowest tops. DFT tried 3 of the lowest paths, and a lower one may exist. Moves between sites and conformers are taken to be faster than the step. One calculator jumped between all these structures, which is the likely cause of any warning on its trajectory's energy.", "known_errors": ["Against 15 barriers of small molecules on Ru, Rh, Ir and NiAl, derived from measurements (three are those of functionals that match molecular beams, one of them RPBE), the mean absolute error was 0.41 eV (46% of the mean size) in rev-vdW-DF2, 0.50 (55%) in r²SCAN+rVV10, 0.35 (39%) in optB88-vdW and 0.16 (18%) in RPBE. On average rev-vdW-DF2 put the 7 from the gas 0.56 eV (77%) too low, the 5 splittings on the surface 0.29 eV (31%) too low and the 3 recombinations 0.28 eV (22%) too high. In rev-vdW-DF2, 29 differences between them of over 0.2 eV (0.87 on average) were 58% off, and 86% had the right sign. So rev-vdW-DF2 missed our pass mark (0.2 eV and 25%, with differences under 50% off and 85% right in sign). RPBE met it. Trends between faces are barely tested. No measured case had a halogen, a precursor or a large ligand, or was on Mo or a silicide.", "A random 162 steps were searched again on PET-MAD alone, about three times as hard and from another seed. In rev-vdW-DF2 its top was over 0.1 eV lower (about 14% of a typical barrier) in 24, and that much higher in 11. Only 10 of the lower ones were converged saddles that lead to the products, and those were at most 0.5 eV lower.", "As a test of the program alone, VASP made r²SCAN+rVV10 single points on the same structures for 1099 steps of smaller fragments without spin. Its barriers differed from our DFT code's by a mean 0.004 eV (0.6% of their mean size), and by at most 0.03."], "outcome": "The top is a saddle that was converged on DFT's forces, with a negative curvature along its mode. DFT relaxations from its two sides gave the structures before and after it. Those could stop at 0.05 eV/Å, so either may be a shelf and no true minimum. The saddle's mode hardly changes the reacting Si–H distance, so it's mainly another motion, such as a turn, a slide or an approach to the slab.", "top_above_the_reactants_eV": {"rev-vdW-DF2": 0.02, "r²SCAN+rVV10": 0.02, "optB88-vdW": 0.02, "RPBE": 0.02, "range": "0.00 eV, of values near zero (0.00 eV without RPBE)"}, "top_above_the_free_molecule_eV": {"rev-vdW-DF2": -0.57, "r²SCAN+rVV10": -0.66, "optB88-vdW": -0.57, "RPBE": 0.2, "range": "0.86 eV, 172% of their mean size (0.09 eV without RPBE)", "signs": "differ, but only by RPBE's"}, "reaction_energy_eV": {"rev-vdW-DF2": -1.71, "r²SCAN+rVV10": -2.05, "optB88-vdW": -1.48, "RPBE": -1.54, "range": "0.57 eV, 34% of their mean size (0.57 eV without RPBE)", "signs": "agree"}, "rates": {"about": "By transition-state theory, at kT/h over the highest in free energy of the top and the two sides, with no tunnelling, diffusion or count of equivalent paths. Where two fragments meet, a constant is per site, and is to be multiplied by both coverages. The adsorbate's atoms vibrate harmonically on a rigid slab, with imaginary modes and those under 50 cm⁻¹ raised to that, which understates the entropy of what is loosely bound.", "°C": [200, 300, 400], "forward": {"rev-vdW-DF2_zero_point_change_to_the_top_eV": 0.0, "rev-vdW-DF2_prefactor_over_the_top_at_300_°C_per_s": "2.0e+12", "log10_rate_constant_per_s": {"rev-vdW-DF2": [12.2, 12.2, 12.2], "r²SCAN+rVV10": [12.2, 12.2, 12.2], "optB88-vdW": [12.1, 12.2, 12.2], "RPBE": [12.1, 12.2, 12.2], "range": [0.1, 0.0, 0.0], "range_without_RPBE": [0.1, 0.0, 0.0]}}, "backward": {"rev-vdW-DF2_zero_point_change_to_the_top_eV": 0.01, "rev-vdW-DF2_prefactor_over_the_top_at_300_°C_per_s": "2.6e+13", "log10_rate_constant_per_s": {"rev-vdW-DF2": [-5.1, -1.9, 0.4], "r²SCAN+rVV10": [-8.8, -4.9, -2.1], "optB88-vdW": [-2.7, 0.1, 2.1], "RPBE": [-3.4, -0.4, 1.7], "range": [6.1, 5.0, 4.2], "range_without_RPBE": [6.1, 5.0, 4.2]}}, "from_the_gas": {"about": "Of an ideal gas that is trapped at every collision, and then either leaves or takes this step, on 15 sites a nm².", "collisions_per_site_and_s_at_10_Pa": [6400.0, 5800.0, 5400.0], "log10_chance_per_collision": {"rev-vdW-DF2": [0.0, 0.0, -0.1], "r²SCAN+rVV10": [0.0, 0.0, 0.0], "optB88-vdW": [0.0, 0.0, -0.1], "RPBE": [-5.9, -5.4, -5.0], "range": [5.9, 5.4, 5.0], "range_without_RPBE": [0.0, 0.0, 0.1]}}}, "in_rev-vdW-DF2": {"apart": {"SiH3I*": "I to 1 Si", "H*": "H to 1 Ir", "SiH2I*": "Si to 2 Ir; H to 1 Ir; I to 1 Si"}, "along_the_path": {"before": {"eV_against_the_top_on_the_structures_mesh": 0.0, "parting_Si1–H2_Å": 1.53, "bonded": "I to 1 Si"}, "top": {"eV_against_the_top_on_the_structures_mesh": 0.0, "parting_Si1–H2_Å": 1.54, "bonded": "H to 1 Ir; I to 1 Si"}, "after": {"eV_against_the_top_on_the_structures_mesh": -0.86, "parting_Si1–H2_Å": 2.4, "bonded": "Si to 1 Ir; H to 2 Ir; I to 1 Si"}}, "at_the_top": {"bonds_to_the_slab_Å": {"H2–Ir(s)": [1.91], "I5–Si(s)": [3.09]}, "own_bonds_Å": {"Si1–H2": 1.54, "Si1–H3": 1.49, "Si1–H4": 1.49, "Si1–I5": 2.5}, "bader_charge_e": 0.09, "bader_charges_e": {"Si1": 2.35, "H2": -0.56, "H3": -0.63, "H4": -0.63, "I5": -0.44}, "work_function_eV": {"clean": 4.95, "with_it": 4.56}, "d_band_centre_of_the_bonded_atoms_when_clean_eV": -2.14, "largest_move_of_a_slab_atom_Å": 0.12, "wavenumbers_cm-1": "10 22 39 55 77 242 308 529 631 731 862 894 1729 2159 2196", "structure_Å": "Si1 0.00 0.00 2.59; H2 0.47 0.37 1.17; H3 0.41 1.06 3.56; H4 -1.42 -0.40 2.77; I5 1.42 -2.02 3.02; Ir(s) -0.28 0.99 -0.48; Si(s) 2.06 -2.28 0.01"}}, "notes": ["SiH3I* is taken as it lands from the gas, with no full bond from its Si to the slab. A form with one may be much lower, and may be the one in which it lands on another face.", "In RPBE the reactant lies above the free molecule at this structure, so that method's rates here mean little."], "doubts": ["Some of these results are doubtful; see the notes after them."], "notes_on_the_results": {"doubts": ["On a rigid slab the saddle has no imaginary mode, so its lowest one is left out of the rates.", "On PET-MAD the molecule broke as it landed in 14 of 40 tries, so it probably also has a faster way to split than this one."]}, "run_times": ["a search for a fragment's poses with the learned potential PET-MAD (101 atoms): 479 s on 16 vCPUs (Intel Xeon).", "a search for a step's saddles with the learned potential PET-MAD (101 atoms): 2,083 s on 16 vCPUs (Intel Xeon).", "rev-vdW-DF2 search for a saddle and its ends in our DFT code, with the learned potential PET-MAD choosing the steps, 2 runs (101 atoms): 526 to 807 s each on 16 vCPUs (AMD EPYC, Intel Xeon).", "rev-vdW-DF2 relaxation of a slab in our DFT code (96 atoms): 55 s on 16 vCPUs (AMD EPYC).", "rev-vdW-DF2 single point on a slab in our DFT code, with a search for lower electronic states, 3 runs (96 to 101 atoms): 29 to 266 s each on 16 vCPUs (AMD EPYC).", "r²SCAN+rVV10 single point on a slab in our DFT code, with a search for lower electronic states, 2 runs (96 to 101 atoms): 116 to 153 s each on 16 vCPUs (AMD EPYC).", "optB88-vdW single point on a slab in our DFT code, with a search for lower electronic states, 2 runs (96 to 101 atoms): 31 to 55 s each on 16 vCPUs (AMD EPYC).", "RPBE single point on a slab in our DFT code, with a search for lower electronic states, 2 runs (96 to 101 atoms): 21 to 56 s each on 16 vCPUs (AMD EPYC, Intel Xeon).", "searches for saddles and their ends with a learned potential, and not DFT (101 atoms): 14 s on one shared H100.", "rev-vdW-DF2 force constants of an adsorbate by finite differences in our DFT code (101 atoms): 1,561 s on 16 vCPUs (Intel Xeon)."]}